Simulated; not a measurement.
{"formula": "FrNiPS4", "space_group": "I4/mcm", "property": "relaxed structure and formation energy", "method": {"name": "r²SCAN+rVV10", "program": "dft", "known_error": "On compounds with a large volume per atom in our tests, it missed measured formation enthalpies by 0.06 eV per atom and volumes by 1.7% on average."}, "notes": ["DFT took every step of the relaxation. No distortion of lower symmetry was looked for, except any that an order of spins or orbitals brings, so the crystal may be unstable against one.", "The values with spin–orbit coupling rest on a further run, with no atom moved. All the others leave it out.", "The hull is built from a list of measured and predicted phases of these elements, in the same method. Most of those were relaxed by a learned potential and then loosely by DFT, which in a few left the potential's cell as it was.", "Our list of phases has no other structure of this formula, so none was compared.", "Nearly all the compounds of Fr from which the hull is built are copies of like elements' compounds, so a missing competing phase is likelier than usual.", "Francium has no stable isotope, so this crystal is radioactive.", "The gap in r²SCAN+rVV10 is typically 20 to 30% too narrow, by our tests."], "values": {"formation_energy_eV_per_atom": -0.707, "energy_above_hull_meV_per_atom": 55, "band_gap_eV": 1.26, "gap_is_direct": false, "least_direct_gap_eV": 1.32, "density_g_per_cm3": 3.35, "volume_Å3_per_atom": 31.19, "magnetic_order": "none", "formation_energy_with_spin_orbit_eV_per_atom": -0.708, "band_gap_with_spin_orbit_eV": 1.25, "least_direct_gap_with_spin_orbit_eV": 1.31, "dimensions_of_bonding": 3, "is_polar": false, "nearest_neighbours_Å": {"P–S": 2.05, "Ni–S": 2.2, "Fr–S": 3.66}, "neighbours": {"Fr": "8 S at 3.66 Å", "Ni": "4 S at 2.20 Å [NiS₄ square]", "P": "4 S at 2.05 Å", "S": "1 P at 2.05 Å, 1 Ni at 2.20 Å (P–S–Ni 88°) and 2 Fr at 3.66 Å"}, "lowest_mixture_of_other_formulas": [{"formula": "Fr2NiP2S6", "space_group": "P2_1/c", "share_of_atoms": 0.786, "formation_energy_eV_per_atom": -0.845, "structure_is_by_analogy": true}, {"formula": "NiS2", "space_group": "Pa-3", "share_of_atoms": 0.214, "formation_energy_eV_per_atom": -0.46, "structure_is_from": "the Materials Project"}], "energy_above_that_mixture_meV_per_atom": 55}, "structure": {"cell": {"a": 8.605, "c": 11.795}, "sites": [["Fr", "4a", 0, 0, 0.25], ["Ni", "4d", 0, 0.5, 0], ["P", "4b", 0, 0.5, 0.25], ["S", "16l", 0.1253, 0.6253, 0.1343]], "relaxed_in": "r²SCAN+rVV10", "before_relaxation": {"source": "a guess, made by putting other elements into another crystal's structure, with its cell estimated from like compounds, by learned potentials and a fit to DFT's volumes", "space_group": "I4/mcm", "cell": {"a": 8.817, "c": 12.011}, "sites": [["Fr", "4a", 0, 0, 0.25], ["Ni", "4d", 0, 0.5, 0], ["P", "4b", 0, 0.5, 0.25], ["S", "16l", 0.1225, 0.6225, 0.1347]]}}, "notes_on_the_results": {"notes": ["Through its 4 S, Ni shares edges with 2 P. Through its 4 S, P shares edges with 2 Ni. That count leaves out Fr.", "The formation energy is relative to bcc Fr (a calculated form, as the solid has never been made), ferromagnetic fcc Ni, black P (measured enthalpies usually start from red P or else from white P, which lies higher) and orthorhombic S₈.", "The relaxed crystal is itself among the listed phases, one built by analogy with a form of CsNiPS₄.", "No moments survive from a start with parallel spins.", "The band gap is indirect, from Γ to the zone-boundary point k = (0.5, 0.5, 0). The least direct gap lies at the zone-boundary point k = (0.5, 0.5, 0). Here k is in the reciprocal axes of the conventional cell."]}, "run_times": {"relaxation_and_ground_state": ["r²SCAN+rVV10 single point, 3 runs (14 atoms): from 38 s (16 k-points) to 2.0 min (3×3×3 k-mesh, spin-polarised) on 4 vCPUs (Intel Xeon), summing to 3.8 min.", "r²SCAN+rVV10 relaxation (14 atoms, 3×3×3 k-mesh, 6 steps): 4.1 min on 4 vCPUs (Intel Xeon).", "r²SCAN+rVV10 single point with band energies, 2 runs (14 atoms, 3×3×3 k-mesh): 13 s (bands at 22 k-points) and 20 s (bands at 37 k-points) on 16 vCPUs (Intel Xeon).", "r²SCAN+rVV10+SOC single point with band energies (14 atoms, 16 k-points, bands at 9 k-points): 88 s on 16 vCPUs (Intel Xeon).", "Together these used 64 vCPU-minutes."]}}